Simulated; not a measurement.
{"material": "amorphous Al₃₁Ti₃₀Hf₂₈Sr₁₁ oxide", "family": "amorphous high-κ oxides", "design": {"base": "Hf", "second": "Ti", "second_percent": 30, "third": "Sr", "third_percent": 11, "fourth": "Al", "fourth_percent": 31, "nitrogen": 0}, "nominal_atomic_percent": {"Al": 11.33, "Hf": 10.24, "O": 63.44, "Sr": 4.02, "Ti": 10.97}, "method": "One cell of this glass, which learned potentials quenched from the melt and DFT then relaxed. One cell's values scatter about the glass's. Springs kept the hot anions from pairing. So fast a quench leaves more disorder than a real glass has, and the composition may really crystallise or unmix. VASP then calculated the cells in r²SCAN+rVV10 at one k-point, without spin. A cell counts as relaxed if no force is over 0.15 eV/Å. A learned potential proposes how the ions follow a strain or a field, and directions in which it slides are pinned. That can leave one cell's modulus a fifth too high. The moduli are Voigt's averages, an upper bound. Neighbours are counted within 1.32 times the cation's usual distance to its three nearest anions, and their means are over the cations. The mean bond length averages each kind of bond's median. The formation energy is from the elements' crystals and molecules, whose runs had their own cutoff and k-meshes, with no correction. The electrons' responses are plain r²SCAN's. The spectrum is of independent electrons on a finer mesh, with the empty bands raised by HSE06's shift. Tauc's line is fitted where α is 30,000 to 200,000 per cm, and no gap is given where it ends well below the cells' lowest transitions. The index is at 633 nm, from ε∞ in a finite field, with that spectrum's dispersion.", "check_against_measurements": {"summary": "Against measurements on dense films and bulk glasses of oxides and oxynitrides, this method's mean error, and its root-mean-square error in a change, were: density 1% low and 5% (45 cases); Young's modulus 18% low and 21% (29 cases); index 1% high and 3% (34 cases); dielectric constant κ 3% low and 37% (76 cases); Tauc gap 13% low and 23% (31 cases, and 1 with no value). Over amorphous materials of all sorts, they were 1% high and 2% for 50 bond lengths, and 1% high and 13% for 53 coordination numbers. No formation energy or thermal conductivity was compared.", "properties": {"density": {"bar": "met", "least_change_taken_as_resolved": "12%"}, "Young's modulus": {"bar": "missed, with an error in a change of 21% (23% among films), against a bar of 11% and 64% for predicting no change", "least_change_taken_as_resolved": "26%"}, "refractive index": {"bar": "missed, with an error in a change of 4.1% among films, against a bar of 3.5% and 19% for predicting no change", "least_change_taken_as_resolved": "7%"}, "dielectric constant κ": {"bar": "missed, with an error in a change of 37% (45% among films), against a bar of 15% and 90% for predicting no change", "least_change_taken_as_resolved": "57%"}, "Tauc gap": {"bar": "missed, with an error in a change of 23%, against a bar of 9% and 39% for predicting no change", "least_change_taken_as_resolved": "26%"}, "mean bond length": {"bar": "missed, with an error in a change of 2.7% among films, against a bar of 2% and 22% for predicting no change", "least_change_taken_as_resolved": "4%"}, "mean coordination number": {"bar": "missed, with an error in a change of 13% (15% among films), against a bar of 10% and 69% for predicting no change", "least_change_taken_as_resolved": "17%"}}}, "atoms_in_the_cell": {"Al": 10, "Hf": 10, "O": 61, "Sr": 4, "Ti": 11}, "density_g_per_cm3": 5.711, "youngs_modulus_gpa": 129.08, "mean_coordination": 5.857, "mean_bond_length_angstrom": 2.063, "formation_energy_ev_per_atom": -3.438, "bulk_modulus_gpa": 105.682, "shear_modulus_gpa": 49.783, "failures": [], "structure_from_the_learned_potential": {"cubic_cell_side_angstrom": 10.447, "positions_angstrom": {"Al": [[0.479, 8.146, 4.053], [2.538, 7.902, 6.371], [2.23, 3.098, 8.05], [7.479, 10.088, 7.546], [10.226, 8.378, 7.315], [4.959, 3.61, 6.416], [2.979, 5.339, 4.675], [4.83, 1.025, 7.777], [5.014, 4.477, 10.323], [1.523, 5.223, 2.377]], "Hf": [[8.986, 0.883, 3.742], [10.019, 1.78, 7.62], [4.568, 1.392, 0.577], [0.608, 3.167, 4.535], [3.763, 2.343, 3.707], [2.676, 7.963, 1.927], [4.375, 6.121, 7.636], [9.937, 7.842, 0.452], [7.056, 3.13, 2.101], [7.446, 2.951, 8.906]], "O": [[8.783, 6.564, 9.818], [10.413, 4.417, 2.849], [1.075, 2.874, 6.605], [7.196, 8.36, 3.184], [8.936, 1.51, 9.666], [1.075, 2.09, 9.036], [3.628, 6.697, 5.684], [2.268, 3.664, 3.302], [6.502, 2.085, 0.085], [5.169, 0.183, 3.816], [5.166, 2.473, 2.307], [3.034, 1.078, 2.036], [7.221, 2.12, 4.102], [2.973, 6.084, 3.011], [10.356, 8.619, 9.052], [7.722, 10.21, 4.915], [5.46, 7.658, 8.35], [8.283, 3.987, 0.604], [4.761, 2.019, 5.544], [8.552, 8.814, 6.877], [6.018, 10.191, 1.067], [1.631, 4.829, 0.674], [3.974, 3.054, 10.189], [3.139, 9.541, 6.542], [0.745, 7.049, 2.564], [2.539, 7.193, 8.003], [5.767, 2.564, 7.789], [2.131, 9.018, 3.621], [1.281, 4.71, 8.432], [5.898, 4.835, 1.372], [2.163, 1.276, 4.588], [8.266, 1.458, 1.888], [8.921, 9.486, 0.906], [3.114, 1.513, 7.511], [4.5, 0.258, 9.338], [6.4, 7.388, 0.454], [8.058, 1.296, 7.415], [9.376, 7.183, 4.48], [6.486, 4.768, 9.3], [1.522, 7.331, 0.165], [4.322, 4.19, 4.684], [7.582, 4.656, 3.389], [10.161, 9.698, 3.636], [3.559, 4.148, 7.399], [5.89, 10.418, 6.807], [9.134, 3.752, 7.89], [7.132, 9.758, 9.248], [0.898, 8.184, 5.835], [0.59, 10.445, 7.181], [9.523, 4.488, 5.248], [1.428, 5.05, 5.396], [3.854, 8.572, 0.321], [8.726, 6.485, 1.862], [9.789, 1.752, 5.32], [3.896, 5.698, 9.677], [6.722, 7.336, 5.541], [10.014, 6.525, 7.245], [5.815, 5.129, 6.648], [0.301, 1.695, 2.857], [4.521, 8.104, 2.794], [1.319, 9.62, 1.277]], "Sr": [[0.054, 2.872, 0.632], [5.636, 6.136, 3.69], [2.119, 9.652, 9.326], [7.606, 6.399, 7.663]], "Ti": [[7.945, 8.317, 4.925], [7.612, 5.805, 0.557], [1.469, 0.167, 2.775], [2.06, 5.868, 9.646], [6.226, 0.913, 5.08], [5.79, 9.292, 2.663], [9.121, 5.516, 3.579], [0.059, 4.901, 6.88], [2.134, 0.521, 6.302], [7.897, 0.343, 0.268], [5.54, 8.612, 9.95]]}}, "structure_relaxed_by_dft": {"cubic_cell_side_angstrom": 10.435, "positions_angstrom": {"Al": [[0.483, 8.135, 4.058], [2.541, 7.897, 6.349], [2.22, 3.098, 8.051], [7.454, 10.064, 7.576], [10.193, 8.415, 7.257], [4.958, 3.616, 6.442], [3.004, 5.305, 4.665], [4.818, 1.017, 7.787], [4.998, 4.474, 10.3], [1.564, 5.214, 2.401]], "Hf": [[8.971, 0.88, 3.733], [9.997, 1.779, 7.612], [4.565, 1.37, 0.6], [0.624, 3.15, 4.542], [3.79, 2.324, 3.728], [2.697, 7.97, 1.957], [4.354, 6.13, 7.632], [9.907, 7.843, 0.402], [7.043, 3.134, 2.094], [7.444, 2.953, 8.919]], "O": [[8.771, 6.549, 9.766], [10.428, 4.396, 2.849], [1.067, 2.878, 6.611], [7.155, 8.116, 3.114], [8.927, 1.483, 9.643], [1.063, 2.087, 9.027], [3.622, 6.684, 5.672], [2.293, 3.69, 3.327], [6.506, 2.033, 0.096], [5.043, 0.358, 3.847], [5.158, 2.483, 2.293], [3.008, 1.086, 2.033], [7.22, 2.162, 4.142], [3.062, 6.082, 2.987], [10.307, 8.631, 9.005], [7.466, 10.106, 4.534], [5.456, 7.658, 8.354], [8.272, 3.942, 0.563], [4.711, 2.022, 5.607], [8.529, 8.888, 6.76], [6.018, 10.149, 1.163], [1.66, 4.82, 0.693], [3.991, 3.026, 10.17], [3.165, 9.529, 6.512], [0.822, 7.005, 2.647], [2.526, 7.21, 7.989], [5.758, 2.555, 7.807], [2.125, 9.043, 3.634], [1.26, 4.713, 8.435], [5.9, 4.807, 1.352], [2.139, 1.322, 4.6], [8.256, 1.464, 1.901], [8.907, 9.477, 0.944], [3.096, 1.493, 7.541], [4.514, 0.227, 9.348], [6.412, 7.315, 0.438], [8.042, 1.271, 7.386], [9.379, 7.16, 4.46], [6.479, 4.754, 9.294], [1.488, 7.326, 0.18], [4.362, 4.173, 4.686], [7.583, 4.689, 3.333], [10.123, 9.679, 3.675], [3.54, 4.145, 7.396], [5.892, 10.404, 6.799], [9.119, 3.744, 7.882], [7.127, 9.728, 9.272], [0.904, 8.184, 5.821], [0.594, 10.423, 7.152], [9.51, 4.482, 5.237], [1.439, 5.041, 5.388], [3.848, 8.509, 0.319], [8.835, 6.458, 1.791], [9.762, 1.736, 5.326], [3.879, 5.693, 9.665], [6.696, 7.292, 5.523], [9.984, 6.546, 7.206], [5.805, 5.127, 6.686], [0.286, 1.696, 2.862], [4.53, 8.288, 2.826], [1.317, 9.593, 1.281]], "Sr": [[0.07, 2.874, 0.636], [5.605, 6.171, 3.58], [2.131, 9.612, 9.315], [7.588, 6.39, 7.644]], "Ti": [[7.905, 8.252, 4.843], [7.635, 5.784, 0.549], [1.469, 0.179, 2.767], [2.037, 5.861, 9.656], [6.197, 0.979, 5.114], [5.889, 9.385, 2.842], [9.14, 5.504, 3.562], [0.048, 4.915, 6.863], [2.145, 0.515, 6.296], [7.89, 0.349, 0.291], [5.541, 8.572, 9.979]]}}, "run_times": ["melt and quench on the learned potential PET-MAD-S 1.6 (with VASP's single points, to correct its pressure), 6 runs (96 to 104 atoms): 6,718 to 7,835 s each on 4 vCPUs (AMD EPYC).", "r²SCAN+rVV10 relaxation in VASP, 6 runs (96 to 104 atoms): 415 to 1,137 s each on 16 vCPUs (AMD EPYC, Intel Xeon).", "r²SCAN response to a field in VASP, 4 runs (96 to 104 atoms): 1,217 to 5,052 s each on 16 vCPUs (AMD EPYC).", "r²SCAN+rVV10 force constants in VASP, 4 runs (96 to 104 atoms): 661 to 1,046 s each on 16 vCPUs (AMD EPYC).", "r²SCAN+rVV10 elastic constants in VASP, 5 runs (96 to 104 atoms): 871 to 3,249 s each on 16 vCPUs (AMD EPYC).", "HSE06 levels in VASP, 4 runs (96 to 104 atoms): 196 to 644 s each on 16 vCPUs (AMD EPYC).", "r²SCAN optical spectrum in VASP, 4 runs (96 to 104 atoms): 452 to 1,016 s each on 16 vCPUs (AMD EPYC, Intel Xeon).", "r²SCAN+rVV10 elastic constants in VASP, with no result: 2,063 s on 16 vCPUs (AMD EPYC)."]}